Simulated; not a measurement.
{"formula": "ZnAl5", "space_group": "P4/mmm", "property": "optical response and colour of a metal", "method": {"name": "r²SCAN", "program": "dft", "known_error": "In our tests on 21 metals, its reflectance near 633 nm missed the measured one by 4 percentage points in the median, but by 19 to 28 in copper, TiN and AuAl₂, and in an earlier test by 38 in VN."}, "notes": ["The spectrum is that of independent particles, without local fields or spin–orbit coupling. The free electrons' damping isn't calculated, but taken as 0.1 eV. The transitions between bands are smeared by 0.1 eV, and their lifetimes, which would smooth peaks and dips, are left out.", "A reflectance is a flat surface's at normal incidence, and the colour is that of its mirror reflection in daylight. They and ε are means over polarisations. The film is free-standing and has that mean ε, and the sunlight is AM1.5G. The sphere is far smaller than the wavelength, and a value for a range is a mean over photon energy. The dip is the lowest clear local minimum from 390 to 750 nm, and its place is only rough.", "The lowest plasmon is taken as the first energy at which ε₁ rises through zero with an ε₂ under 2, or under 5 if that zero is sharp. The strongest peak of energy loss can lie far higher. Over 8 eV ε₁ often grazes zero, so the plasmon can be many eV wide, and another zero could have counted. Its energy hasn't been tested against measurement."], "values": {"unscreened_plasma_energy_of_free_electrons_eV": 11.09, "least_unscreened_plasma_energy_over_polarisations_eV": 10.39, "polarisation_of_plasmon_and_onset": "none, as they are those of the mean ε", "lowest_plasmon_eV": 15.82, "interband_onset_eV": null, "reflectance_percent": {"450 nm": 89, "550 nm": 88, "633 nm": 83, "650 nm": 80}, "permittivity_at_633_nm": {"ε1": -46, "ε2": 47}, "dip_in_reflectance": {"wavelength_nm": 690, "reflectance_percent": 77}, "interband_ε2": {"0.5 eV": 161, "0.75 eV": 73, "1 eV": 41, "1.25 eV": 23, "1.5 eV": 17, "2 eV": 42, "3 eV": 8.0, "5 eV": 1.4}, "plasmonic_quality_−ε1/ε2_at_633_nm": 0.97, "colour_CIELAB": {"L*": 95, "a*": -2, "b*": -1, "C*": 2}, "sunlight_absorbed_by_an_opaque_piece_percent": 11, "daylight_through_a_10_nm_film_percent": 7, "width_of_hyperbolic_range_eV": 0.0, "absorption_of_a_small_sphere_in_water_um2_per_um3": {"400 to 700 nm": 3.2, "700 to 1350 nm": 1.0}, "mean_interband_ε2_from_800_to_2500_nm": 51}, "structure": {"cell": {"a": 2.813, "c": 11.905}, "sites": [["Zn", "1a", 0, 0, 0], ["Al", "1d", 0.5, 0.5, 0.5], ["Al", "2g", 0, 0, 0.3317], ["Al", "2h", 0.5, 0.5, 0.1622]], "relaxed_in": "r²SCAN", "starting_structure": "a calculated one from the Alexandria database"}, "ground_state": {"method": "r²SCAN", "program": "dft", "energy_above_hull_meV_per_atom": 14, "magnetic_order": "none"}, "notes_on_the_results": {"notes": ["The free electrons' plasma energy is 11.09 eV (11.4 across c and 10.4 along c). With the transitions between bands, the lowest plasmon lies at 15.82 eV, where the mean ε₁ rises through zero and ε₂, with the free electrons' part, is 0.15.", "Up to 8 eV, the mean ε₂ of the transitions between bands has a local peak of 48 at 1.9 eV. It is already over 1 at 0.3 eV, the lowest energy that is looked at, so no onset is given. A clear window, in which it stays under 1 just above the plasmon, is looked for only where the plasmon lies under 5 eV.", "At 633 nm, depending on the polarisation, it reflects 81% across c and 85% along c, a contrast of 4 points.", "Between 0.5 and 5 eV, a small sphere of it in water absorbs with its most prominent peak at 1.76 eV, where its cross-section for each volume is 3.7 μm² per μm³ and ε is −25 + 29i for the polarisation that absorbs most. By 5 eV that cross-section has risen further, to 24. The sphere's plasmon needs ε₁ near −3.5 and a small ε₂."]}, "run_times": {"this_property": ["r²SCAN single point with independent-particle optics (6 atoms, 676 k-points, 338-point k-mesh for the optics, 45 bands, k·p interpolation between the k-points): 40 s on 4 vCPUs (AMD EPYC)."]}}